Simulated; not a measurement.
{"material": "amorphous Fe₄₈Co₂₂Si₁₉P₁₁", "nominal_atomic_percent": {"Co": 22.0, "Fe": 48.0, "P": 11.0, "Si": 19.0}, "how_its_cells_were_made": "The learned potential PET-OMat-S 1.0 cooled 4 melts of about 100 atoms (starting temperature 1700 to 1800 K) at 19 to 55 K/ps, with its pressure corrected to DFT's, to 45% of their starting temperature, and then to 300 K in a few ps. VASP, in r²SCAN at one k-point, with collinear spin from a ferromagnetic start, then relaxed each glass's atoms and volume at 0 K. So fast a quench leaves more disorder than a real glass has, and the composition may really crystallise or unmix.", "cell": "Number 4 of 4. One cell's values scatter about the glass's.", "atoms_in_the_cell": {"Co": 23, "Fe": 49, "P": 11, "Si": 19}, "structure": {"method": "A learned potential's quench, relaxed in r²SCAN by VASP.", "cubic_cell_side_angstrom": 10.535, "positions_angstrom": {"Co": [[8.6, 1.23, 2.9], [0.92, 5.44, 7.22], [10.13, 4.96, 3.01], [1.4, 5.75, 4.76], [0.15, 6.21, 0.84], [9.69, 9.22, 8.51], [1.81, 2.94, 7.56], [7.67, 1.32, 0.54], [4.71, 4.68, 9.82], [9.11, 3.11, 4.84], [4.45, 7.26, 8.88], [6.82, 3.7, 8.38], [2.82, 5.21, 0.89], [8.06, 5.63, 7.7], [3.92, 7.05, 2.53], [0.13, 2.57, 9.32], [9.57, 7.37, 6.96], [2.35, 9.3, 6.79], [0.76, 4.84, 9.55], [2.34, 8.12, 4.33], [2.67, 3.25, 9.76], [3.22, 6.78, 6.62], [6.1, 1.32, 8.76]], "Fe": [[2.36, 7.45, 0.27], [5.36, 5.06, 4.88], [4.01, 3.0, 1.29], [0.18, 8.57, 2.03], [6.83, 5.91, 9.78], [7.38, 7.94, 8.03], [3.62, 0.9, 9.7], [6.58, 3.41, 0.21], [10.01, 1.34, 7.15], [1.45, 7.5, 8.5], [10.5, 9.67, 6.2], [4.65, 0.84, 4.46], [8.23, 5.21, 1.09], [6.77, 2.5, 4.49], [3.13, 4.44, 6.04], [8.44, 0.45, 5.16], [7.71, 2.14, 6.75], [10.06, 7.53, 4.3], [2.86, 4.47, 3.17], [0.3, 1.43, 4.61], [6.54, 9.73, 1.45], [9.54, 3.75, 7.42], [2.38, 10.53, 4.14], [8.07, 8.87, 3.26], [5.3, 5.26, 7.46], [7.89, 10.3, 7.39], [7.64, 9.98, 9.69], [9.55, 5.44, 5.57], [1.39, 0.36, 8.58], [1.12, 3.68, 1.25], [0.6, 0.8, 2.03], [2.71, 2.31, 5.21], [5.4, 9.56, 8.09], [3.76, 0.84, 7.25], [1.87, 9.91, 0.26], [8.55, 8.05, 0.42], [7.3, 6.7, 5.76], [3.68, 0.5, 1.89], [6.35, 9.14, 5.34], [10.09, 0.28, 10.21], [6.66, 7.18, 1.75], [9.58, 6.56, 9.17], [4.88, 9.23, 3.2], [5.56, 4.82, 2.08], [7.65, 5.34, 3.73], [9.37, 2.95, 0.77], [4.37, 9.06, 0.53], [5.88, 1.81, 2.32], [5.11, 2.87, 6.4]], "P": [[1.6, 0.77, 6.36], [8.92, 10.14, 1.44], [3.53, 6.27, 4.5], [4.53, 2.88, 8.58], [5.49, 0.88, 0.33], [9.04, 6.89, 2.37], [10.26, 2.75, 2.89], [8.76, 4.34, 9.57], [8.48, 8.68, 5.69], [1.58, 1.59, 0.16], [6.67, 0.18, 3.68]], "Si": [[4.07, 9.32, 5.5], [4.56, 3.08, 3.88], [1.53, 6.52, 2.61], [5.98, 0.66, 6.38], [3.16, 9.17, 8.91], [0.75, 3.68, 5.55], [5.91, 7.2, 3.9], [5.34, 7.57, 6.74], [1.07, 7.53, 6.15], [2.32, 2.14, 2.96], [7.3, 4.31, 5.99], [4.72, 6.54, 0.51], [2.59, 8.95, 2.25], [10.29, 9.91, 3.82], [0.23, 8.33, 10.27], [2.85, 5.49, 8.65], [7.69, 3.34, 2.43], [8.43, 1.78, 8.97], [6.27, 8.17, 10.09]]}}, "density": {"method": "The volume that VASP's r²SCAN gave after the learned potential's quench.", "known_error": "Against 31 measured amorphous metals it was 3% high on average, and its root-mean-square error in a change was 9%.", "g_per_cm3": 7.05}}